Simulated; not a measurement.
{"formula": "C11H16Cu3N6OS3", "space_group": "P-1", "property": "band gap and magnetic moments under pressure", "method": {"name": "r²SCAN+rVV10, from cells of slightly less and more volume with the shape and atoms relaxed, at 0 K", "program": "dft", "known_error": "In our tests of r²SCAN on nine mostly stiff crystals without moments, the gap's dE/d ln V was on average 1.0 eV from the measured one and its dE/dP 7 meV per GPa, though a soft crystal's error per GPa can be many times that, and those tests say nothing of a magnet's slopes."}, "notes": ["Its molecules, chains or layers are only weakly bound to one another, so the modulus, and any slope per GPa, is rough.", "The remaining notes are on the crystal's structure and ground state.", "r²SCAN binds monovalent Cu in oxides too weakly against divalent Cu and the metal, by about 0.1 eV for each Cu atom in our test against measurement. So it makes Cu₂O unstable against CuO and Cu, though the real one is stable.", "Without a U, the gap in r²SCAN+rVV10 of a compound with moments on an open d shell can be several times too narrow.", "r²SCAN+rVV10 can choose the wrong magnetic order, or give one to a crystal that really has none."], "caution": "Some of these results are doubtful; see the notes after them.", "structure": {"cell": {"a": 9.746, "b": 9.982, "c": 10.398, "alpha": 96.26, "beta": 102.42, "gamma": 114.22}, "sites": [["Cu", "2i", 0.0893, 0.2016, 0.0628], ["Cu", "2i", 0.3576, 0.8896, 0.4517], ["Cu", "2i", 0.3958, 0.0741, 0.9902], ["C", "2i", 0.0427, 0.1028, 0.6472], ["C", "2i", 0.0891, 0.1686, 0.7933], ["C", "2i", 0.0945, 0.3507, 0.3289], ["C", "2i", 0.187, 0.3273, 0.8563], ["C", "2i", 0.2225, 0.5116, 0.19], ["C", "2i", 0.2354, 0.8482, 0.1485], ["C", "2i", 0.2702, 0.4331, 0.7776], ["C", "2i", 0.2879, 0.5135, 0.0695], ["C", "2i", 0.3415, 0.3693, 0.3063], ["C", "2i", 0.4, 0.1215, 0.7097], ["C", "2i", 0.3953, 0.7897, 0.7259], ["O", "2i", 0.0527, 0.0573, 0.1733], ["N", "2i", 0.0422, 0.0841, 0.8781], ["N", "2i", 0.1934, 0.3656, 0.9809], ["N", "2i", 0.1935, 0.3704, 0.2374], ["N", "2i", 0.2586, 0.8551, 0.2647], ["N", "2i", 0.3953, 0.1144, 0.8205], ["N", "2i", 0.4881, 0.8285, 0.8321], ["H", "2i", 0.0145, 0.6473, 0.7215], ["H", "2i", 0.0853, 0.9512, 0.3931], ["H", "2i", 0.0815, 0.0156, 0.631], ["H", "2i", 0.0929, 0.1872, 0.5909], ["H", "2i", 0.0668, 0.2418, 0.3554], ["H", "2i", 0.1092, 0.514, 0.1585], ["H", "2i", 0.1554, 0.4409, 0.4206], ["H", "2i", 0.1864, 0.453, 0.7031], ["H", "2i", 0.2829, 0.604, 0.0209], ["H", "2i", 0.3006, 0.6097, 0.2726], ["H", "2i", 0.3272, 0.3844, 0.7206], ["H", "2i", 0.3566, 0.5418, 0.842], ["H", "2i", 0.3146, 0.2631, 0.3379], ["H", "2i", 0.4115, 0.5356, 0.1008], ["H", "2i", 0.4064, 0.4634, 0.395], ["H", "2i", 0.4135, 0.3778, 0.238], ["S", "2i", 0.201, 0.8395, 0.9851], ["S", "2i", 0.2596, 0.7258, 0.5806], ["S", "2i", 0.4053, 0.1329, 0.5543]], "relaxed_in": "r²SCAN+rVV10", "starting_structure": "a measured one from the Crystallography Open Database"}, "values": {"gap_slope_with_pressure_meV_per_GPa": 154, "gap_slope_with_log_volume_eV": -2.22, "least_direct_gap_slope_with_log_volume_eV": -2.24, "log_moment_slope_with_log_volume": null, "hydrostatic_bulk_modulus_GPa": 14.4}, "ground_state": {"method": "r²SCAN+rVV10", "program": "dft", "energy_above_hull_meV_per_atom": 258, "band_gap_eV": 0.81, "magnetic_order": "antiferromagnetic"}, "notes_on_the_results": {"notes": ["With 2% less and more volume (steps of 0.02 in ln V), and the shape and atoms relaxed, in the same magnetic order, the pressure changes by +0.31 and −0.27 GPa, which is a bulk modulus of 14.4 GPa. Each 1% of volume changes a by 0.58%, b by 0.46% and c by 0.13%, and the angles too.", "The r²SCAN+rVV10 gap changes by +44 meV when squeezed and by −44 meV when stretched, so dE/d ln V is −2.22 eV and dE/dP is 154.4 meV per GPa.", "The least direct gap changes by +44 meV when squeezed and by −45 meV when stretched, so its dE/d ln V is −2.24 eV and its dE/dP is 156.3 meV per GPa.", "The moments are too weak for a slope, at 0.025 μB per atom. From the squeezed cell to the stretched one, the integral of the spin density's size is 0.025, 0.025 and 0.025 μB per atom.", "Its elastic constants didn't settle whether the structure is mechanically stable, and these results are for it with its symmetry kept.", "The remaining notes are on the crystal's structure and ground state.", "Its volume ends 6% smaller than in the measured structure from which it began. The calculation leaves out thermal and zero-point expansion."]}, "run_times": {"this_property": ["r²SCAN+rVV10 relaxation in a fixed cell, 11 runs (80 atoms, 48 k-points, spin-polarised): from 83 s (1 step) to 22 min (10 steps) on 16 vCPUs, summing to 1.7 h.", "r²SCAN+rVV10 single point with band energies, 3 runs (80 atoms, 48 k-points, bands at 71 k-points, spin-polarised): 3.8 to 4.5 min each on 16 vCPUs, summing to 13 min.", "Together these used 30 vCPU-hours."]}}